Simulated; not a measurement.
{"formula": "WCrNiIr", "space_group": "Pmmm", "property": "Bader charges", "method": {"name": "r²SCAN, with Bader's analysis of the density", "program": "our DFT code", "known_error": "In our tests on over 100 crystals, our DFT code's and VASP's mean charges of an element differed by 0.01 e in the median, and by about 0.3 e at most, in perchlorates, where our DFT code's match a calculation with all the electrons."}, "notes": ["A Bader charge is not an oxidation state: in a salt it's usually smaller, and in an alloy it also counts how the atoms share the space.", "Our own script averages the atoms' charges, and gives any maximum of the density on a bond between two like atoms of a non-metal or metalloid to those atoms.", "Electrons between the atoms, as in an electride, count as an atom's unless the density has a maximum there.", "The values leave out spin–orbit coupling.", "The remaining notes are on the crystal's structure and ground state.", "r²SCAN puts the magnetic metals Cr, Fe and Co too low in energy beside many of their compounds, so one that has been made can seem unstable, most of all where that element is among its competing phases.", "r²SCAN can give a metal moments that are too large, or that the real one lacks, and can choose the wrong order."], "values": {"mean_charges_e": {"W": 0.67, "Cr": 0.76, "Ni": -0.26, "Ir": -1.17}, "mean_basin_volumes_Å3": {"W": 13.9, "Cr": 9.6, "Ni": 11.2, "Ir": 17.7}}, "structure": {"cell": {"a": 3.696, "b": 3.699, "c": 3.834}, "sites": [["W", "1a", 0, 0, 0], ["Cr", "1f", 0.5, 0.5, 0], ["Ni", "1d", 0.5, 0, 0.5], ["Ir", "1g", 0, 0.5, 0.5]], "relaxed_in": "r²SCAN", "starting_structure": "a calculated one from the Alexandria database"}, "ground_state": {"method": "r²SCAN", "program": "our DFT code", "energy_above_hull_meV_per_atom": 101, "magnetic_order": "ferromagnetic"}, "run_times": {"this_property": ["Our DFT code, r²SCAN single point with Bader charges (4 atoms, 4,056 k-points, spin-polarised): 53 s on 16 vCPUs (AMD EPYC)."]}}